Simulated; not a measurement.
{"formula": "RbPaWO6", "space_group": "Imma", "property": "effective masses", "method": {"name": "r²SCAN without spin–orbit coupling or phonons, as the bare bands' conductivity masses, averaged over each edge's carriers at 300 K", "program": "The DFT code and BoltzTraP2 26.3.1"}, "notes": ["A carrier's mass is the harmonic mean over directions.", "The distance to the next band is the least at one k-point, among the states within 0.1 eV of the edge.", "In reality an actinide's 5f bands are much changed by spin–orbit coupling and by correlation, which are left out, so the figures for any edge that is made of them are only a rough guide.", "Coordinates of k are in the reciprocal axes of the conventional cell.", "The remaining notes are on the crystal's structure and ground state.", "Few compounds of Pa have been made, so a missing competing phase is likelier than usual.", "Where empty 5f levels set the gap, that in r²SCAN can be far narrower than a hybrid functional's, and we haven't tested it against measurement.", "With spin–orbit coupling a gap in r²SCAN is usually too narrow, so it needn't be nearer the real one than the gap without."], "caution": "Some of these results are doubtful; see the notes after them.", "values": {"electron_mass_mₑ": 1.0, "electron_masses_by_direction_mₑ": {"along a": 0.61, "along c": 1.2, "along b": 2.3}, "electron_density_of_states_mass_mₑ": 1.8, "effective_density_of_conduction_states_at_300_K_per_cm3": 6.1e+19, "conduction_bottom_at": "zone-boundary point k = (0, 0, 1)", "distance_to_the_next_conduction_band_eV": 0.06, "hole_mass_mₑ": 4.8, "hole_masses_by_direction_mₑ": {"along b": 4.3, "along c": 4.3, "along a": 6.4}, "hole_density_of_states_mass_mₑ": 4.8, "effective_density_of_valence_states_at_300_K_per_cm3": 2.6e+20, "valence_top_at": "zone-boundary point k = (0, 0, 1)", "distance_to_the_next_valence_band_eV": 0.06}, "structure": {"cell": {"a": 7.458, "b": 7.901, "c": 10.772}, "sites": [["Rb", "4e", 0, 0.25, 0.5952], ["Pa", "4a", 0, 0, 0], ["W", "4c", 0.25, 0.25, 0.25], ["O", "4e", 0, 0.25, 0.2905], ["O", "4e", 0, 0.25, 0.9228], ["O", "16j", 0.2115, 0.079, 0.128]], "relaxed_in": "r²SCAN", "starting_structure": "a calculated one from the Alexandria database"}, "ground_state": {"method": "r²SCAN", "program": "dft", "energy_above_hull_meV_per_atom": 60, "magnetic_order": "none"}, "notes_on_the_results": {"on_the_method": {"known_error": "We have no test on bands as narrow as its holes', whose masses depend strongly on the functional, and whose real carriers often hop as small polarons."}}, "run_times": {"this_property": ["r²SCAN single point with band energies, 5 runs (18 atoms, 3×3×3 k-mesh): from 4 s (bands at 38 k-points) to 34 s (bands at 320 k-points) on 16 vCPUs, summing to 2.0 min.", "BoltzTraP2, band interpolation and Boltzmann transport (18 atoms, 6 bands, 485 irreducible k-points): 4 s on 4 vCPUs (AMD EPYC).", "Together these used 32 vCPU-minutes."]}}